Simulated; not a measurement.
{"formula": "LaRh3Si2", "space_group": "Imma", "property": "Seebeck coefficient against doping and temperature", "of": {"carriers": "electrons"}, "method": {"name": "Boltzmann equation at a constant relaxation time, on HSE06's bands with spin–orbit coupling, as our own script fitted them to its levels and r²SCAN's", "program": "Our DFT code and BoltzTraP2 26.3.1", "known_error": "In our tests on five undoped semimetals at 300 K, it had the wrong sign in two, and missed the measured coefficients by 8 to 79 μV/K, while it gave another, Fe₂VAl, a false gap of about 1 eV. In later tests with our DFT code on ScAs and WSi₂, whose bands overlap by over 1 eV, it had the right signs, and missed their small coefficients by up to 7 μV/K. Our only test on a doped crystal whose bands overlap by over 0.1 eV in r²SCAN was Cu₃SbSe₄, which is really a semiconductor, and there it missed measured coefficients by up to 370 μV/K."}, "notes": ["Each mass is that of one parabolic band with as many electrons and the same conductivity or Seebeck coefficient. Those are of the electrons alone, and count the undoped crystal's own among them.", "The values without an axis are for grains of all orientations side by side.", "While one sign of carrier conducts, the coefficient depends on how the relaxation time changes with energy, and not on its length. The second set of values has scattering in proportion to the density of states, which in doped crystals missed measurements by more, nearly always falling short, and sometimes had the wrong sign. Among undoped semimetals it had the measured sign in CoSi, NbP, NbAs, TaAs and ScAs, but on r²SCAN's bands not in Fe₂VAl.", "Doping only moves the Fermi level in the static crystal's bands, which is crude at 10²¹ per cm³. Phonon drag and polarons are left out, and whether the crystal can be so doped or so heated isn't calculated."], "caution": "Some of these results are doubtful; see the notes after them.", "structure": {"cell": {"a": 7.143, "b": 9.804, "c": 5.628}, "sites": [["La", "4e", 0, 0.25, 0.7096], ["Rh", "4c", 0.25, 0.25, 0.25], ["Rh", "8f", 0.2837, 0, 0], ["Si", "8h", 0, 0.0776, 0.1975]], "relaxed_in": "r²SCAN", "starting_structure": "a calculated one from the Materials Project"}, "values": {"seebeck_coefficient_microvolt_per_K": null}, "ground_state": {"method": "r²SCAN", "program": "our DFT code", "energy_above_hull_meV_per_atom": 0, "magnetic_order": "none"}, "notes_on_the_results": {"notes": ["The fit to HSE06's levels misses by more than our check allows. The interpolation misses further points by about 15 meV, which is more than our check allows. So the figures are only a guide, and aren't counted as this crystal's values.", "The bands are r²SCAN's, corrected by a fit to HSE06's own levels at 62 k-points. Near the edges the fit misses a point that is left out of it by about 32 meV, on average.", "The bands have an overlap of 0.95 eV, against an overlap of 0.86 eV in r²SCAN with spin–orbit coupling. A narrow gap or an overlap can change much with the method, and these results with it. HSE06 was made self-consistent on a thin k-mesh, which can widen a narrow gap by about 0.05 eV. HSE06 places f bands only roughly, so these results would be unreliable if the narrow f bands of La lay near a band edge, which this calculation doesn't tell.", "Within 0.3 eV of their bottom, the conduction bands have minima at the zone-boundary point k = (0, 1, 0) (one valley). Here k is in the reciprocal axes of the conventional cell. Valleys with a barrier of under 15 meV between them count as one.", "BoltzTraP2 interpolated the bands from 762 k-points that symmetry leaves distinct, and misses further points in and around the overlap by about 15 meV.", "If the real crystal has a gap, even HSE06 may leave it too narrow or closed, since the structure was relaxed without one, which can move the bonds that set it.", "The undoped crystal's own electrons and holes change the coefficient by 10 μV/K or more up to 10²¹ per cm³ at 300 K, up to 10²¹ at 600 K and up to 10²¹ at 900 K, and the second set's often at heavier doping and lower temperature too. Those values, of which some even have their sign reversed, hang on the overlap, and on giving electrons and holes the same relaxation time.", "The undoped values hang on the overlap, and the coefficient above all on the assumption that electrons and holes have the same relaxation time. At 300, 600 and 900 K the two sets disagree even in its sign, so the bands alone don't settle it.", "No doping that was calculated gives the coefficient the carriers' own sign, so they have no power factor.", "The remaining notes are on the crystal's structure and ground state.", "An estimate puts this formula's other structure higher. It rests on a stored DFT result in ABINIT's r²SCAN, shifted by a fit to the scale of our DFT code's r²SCAN. Only the shift depends on a structure that a learned potential relaxed."]}, "run_times": {"this_property": ["Our DFT code, r²SCAN+SOC single point with band energies, 13 runs (12 atoms, 288 k-points): from 20 s (bands at 8 k-points) to 48 s (bands at 81 k-points) on 16 vCPUs (AMD EPYC), summing to 7.9 min.", "Gaussian-process model of a hybrid's correction to the bands, 5 runs: 1 to 2 s each on 4 vCPUs (Intel Xeon), summing to 9 s.", "Our DFT code, HSE06+SOC single point with band energies, 5 runs (12 atoms, 3×3×3 k-mesh, light settings): from 8.3 min (bands at 9 k-points) to 11 min (bands at 12 k-points) on 16 vCPUs (AMD EPYC), summing to 48 min.", "BoltzTraP2, band interpolation and Boltzmann transport (12 atoms, 13 bands, 762 irreducible k-points): 24 s on 4 vCPUs (Intel Xeon).", "BoltzTraP2, band interpolation and search for valleys (12 atoms, 13 bands, 762 irreducible k-points): 15 s on 4 vCPUs (Intel Xeon).", "Together these used 15 vCPU-hours."]}}